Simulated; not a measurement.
{"formula": "CsK2CdCl5", "space_group": "Immm", "property": "electric field gradients and quadrupole couplings", "method": {"name": "r²SCAN+rVV10", "program": "dft", "known_error": "In our tests on 74 crystals, 83 quadrupole couplings of various elements lay typically 10% from the measured ones, and within 25% four times in five, though small ones can be far off."}, "notes": ["The gradients are for atoms at rest. Vzz is the tensor's principal value of largest size. A coupling is the size of eQVzz/h, for the isotope's tabulated quadrupole moment Q (Stone, IAEA, INDC(NDS)-0833, 2021). A site's number counts its element's sites in the structure's order.", "The remaining notes are on the crystal's structure and ground state.", "The gap of a halide in r²SCAN+rVV10 is typically 25 to 35% too narrow, by our tests."], "caution": "Some of these results are doubtful; see the notes after them.", "structure": {"cell": {"a": 5.079, "b": 7.429, "c": 14.717}, "sites": [["Cs", "2a", 0, 0, 0], ["K", "4j", 0.5, 0, 0.2932], ["Cd", "2c", 0.5, 0.5, 0], ["Cl", "2d", 0.5, 0, 0.5], ["Cl", "8l", 0, 0.2429, 0.3694]], "relaxed_in": "r²SCAN+rVV10", "starting_structure": "a calculated one from the Alexandria database"}, "values": {"sites": {"Cs": {"Vzz_1e21_V_per_m2": 4.77, "asymmetry": 0.44, "isotope": "133Cs", "quadrupole_coupling_size_MHz": 0.396, "highest_NQR_line_MHz": 0.083}, "K": {"Vzz_1e21_V_per_m2": -1.27, "asymmetry": 0.28, "isotope": "39K", "quadrupole_coupling_size_MHz": 1.85, "highest_NQR_line_MHz": 0.937}, "Cd": {"Vzz_1e21_V_per_m2": -1.09, "asymmetry": 0.83}, "Cl1": {"Vzz_1e21_V_per_m2": 11.0, "asymmetry": 0.01, "Vzz_axis": "along a (towards a neighbouring Cd)", "isotope": "35Cl", "quadrupole_coupling_size_MHz": 21.8, "highest_NQR_line_MHz": 10.9}, "Cl2": {"Vzz_1e21_V_per_m2": 5.96, "asymmetry": 0.28, "Vzz_axis": "towards a neighbouring Cd", "isotope": "35Cl", "quadrupole_coupling_size_MHz": 11.8, "highest_NQR_line_MHz": 5.97}}}, "ground_state": {"method": "r²SCAN+rVV10", "program": "dft", "energy_above_hull_meV_per_atom": 19, "magnetic_order": "none"}, "notes_on_the_results": {"notes": ["By Löwdin's projections, Cl1's p orbital along the axis of Vzz holds 1.82 electrons, and the two across it 1.93 each on average; Cl2's p orbital along the axis of Vzz holds 1.86 electrons, and the two across it 1.92 each on average. These counts move charge from anions to cations, so they compare only between sites with like neighbours, and to about 0.03 electron. In our tests an imbalance of under 0.2 electron followed the gradient poorly.", "Where the asymmetry is near 1, Vzz's sign and axis say little."]}, "run_times": {"this_property": ["r²SCAN+rVV10 single point with electric field gradients (9 atoms, 135 k-points): 24 s on 4 vCPUs (Intel Xeon).", "r²SCAN+rVV10 single point (9 atoms, 135 k-points): 31 s on 4 vCPUs (Intel Xeon).", "Together these used 3.7 vCPU-minutes."]}}